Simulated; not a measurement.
{"formula": "ZrTi7Co5", "space_group": "Imm2", "property": "orbital make-up of the electronic states", "method": {"name": "r²SCAN, with Löwdin's projections of the states", "program": "our DFT code", "known_error": "In our tests on 61 crystals, our DFT code and VASP agreed within 0.05 eV on a centre and 1 point on a share nine times in ten, but another choice of orbitals often changes a share by 10 to 60% of itself, and typically moves a centre by 0.1 eV, or by 0.3 for an early metal's d and 0.7 for a metal's p."}, "notes": ["Our DFT code projects the states on free atoms' orbitals, made orthogonal by Löwdin's method, and our own script averages over energy, so counts and shares are approximate.", "A shell's centre is the mean energy of the middle 80% of its filled states, over all its element's atoms, and its marks are the means around their 10% and 90% points. Its count includes its share of the bonds, so a formally empty shell has one too.", "Energies are from the Fermi level, and states are counted down to −12 eV, or −17 for Zr 4d and Ti 3d. A shell may have gaps between its marks, so its centre is a mean and needn't be a level. Weight in a distant band can pull a mark far out, and the centre too.", "Densities of states are of both spins, and are converged to about 5%, except beside narrow peaks and in dips. Those at the Fermi level are averaged over about 0.1 eV, so beside a steep edge they take in its tail.", "The rest of the states lies in shells that aren't named, such as most elements' outer s, or in no orbital, as between the atoms. Most metals' empty p shells aren't projected on, so their neighbours' counts and shares take in part of that weight.", "The remaining notes are on the crystal's structure and ground state.", "r²SCAN puts the magnetic metals Cr, Fe and Co too low in energy beside many of their compounds, so one that has been made can seem unstable, most of all where that element is among its competing phases.", "r²SCAN can give a metal moments that are too large, or that the real one lacks, and can choose the wrong order."], "caution": "The crystal's structure or ground state is in some doubt; see the notes after the results.", "structure": {"cell": {"a": 5.058, "b": 8.679, "c": 8.637}, "sites": [["Zr", "2a", 0, 0, 0], ["Ti", "2a", 0, 0, 0.3301], ["Ti", "2a", 0, 0, 0.6471], ["Ti", "2b", 0, 0.5, 0.2746], ["Ti", "4d", 0, 0.3035, 0.5206], ["Ti", "4d", 0, 0.3439, 0.9914], ["Co", "2b", 0, 0.5, 0.7404], ["Co", "8e", 0.2466, 0.2514, 0.2572]], "relaxed_in": "r²SCAN", "starting_structure": "a calculated one from the Alexandria database"}, "values": {"filled_shells": {"Zr 4d": {"electrons_per_atom": 3.3, "centre_eV": -1.66, "lower_mark_eV": -3.7, "upper_mark_eV": -0.3}, "Ti 3d": {"electrons_per_atom": 3.0, "centre_eV": -1.67, "lower_mark_eV": -3.6, "upper_mark_eV": -0.3}, "Co 3d": {"electrons_per_atom": 7.8, "centre_eV": -2.33, "lower_mark_eV": -3.6, "upper_mark_eV": -1.0}}, "states_at_the_fermi_level_per_eV_per_atom": 1.04, "mean_states_per_eV_per_atom_in_ranges_from_the_fermi_level": {"−1.5 to 0 eV": 1.16, "−0.3 to 0 eV": 0.94, "0 to 0.3 eV": 1.03, "0 to 1.5 eV": 1.17}, "shares_at_the_fermi_level_percent": {"Ti 3d": 57, "Co 3d": 23, "Zr 4d": 8, "the rest": 12}, "states_at_the_fermi_level_per_eV_per_atom_of_its_element": {"Zr 4d": 1.03, "Ti 3d": 1.1, "Co 3d": 0.62}}, "ground_state": {"method": "r²SCAN", "program": "our DFT code", "energy_above_hull_meV_per_atom": 147, "magnetic_order": "antiferromagnetic", "kind_of_order_is_decided_in_this_method": false}, "notes_on_the_results": {"notes": ["Within 1.5 eV of the Fermi level the density of states, per eV and atom and averaged over about 0.1 eV, is highest (1.46) at −1.45 eV. Within 1.5 eV of the Fermi level it is lowest (0.89) at −0.50 eV.", "The remaining notes are on the crystal's structure and ground state.", "The magnetic order is undecided, since the lowest states are too close to rank with confidence."]}, "run_times": {"this_property": ["Our DFT code, r²SCAN single point with density of states (26 atoms, 112 k-points, 832-point k-mesh for the density of states, spin-polarised): 18 min on 16 vCPUs (AMD EPYC)."]}}